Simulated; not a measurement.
{"formula": "Ti2IrPt", "space_group": "P4/mmm", "property": "magnetic ground state among collinear orders", "method": {"name": "r²SCAN", "program": "dft", "known_error": "On metals with no moment on V to Ni or in an f shell in our tests, it told rightly whether a magnet has a net moment or is an antiferromagnet in 4 of 7, gave moments to 7 of 18 that have no magnetic order, and made weak magnets' moments several times too large. Its competing phases and elements may have used any of our builds. Put on one zero, their energies agreed within 0.13 meV per atom in nine of ten, but about one magnetic run in fifty ended in another state."}, "notes": ["The moments are spins alone, and a site's is that within a sphere whose radius is about 0.4 of its atom's shortest bond.", "The values with spin–orbit coupling rest on a further run, with no atom moved and the spins started along c. All the others leave it out."], "caution": "Some of these results are doubtful; see the notes after them.", "values": {"magnetic_order": "antiferromagnetic", "kind_of_order_is_decided_in_this_method": true, "net_moment_μB_per_formula_unit": 0.0, "site_moments_μB": {"Ti": [0.36, -0.36]}, "with_spin_orbit": {"sizes_of_spin_moments_μB": {"Ti": 0.36}}, "without_it_on_the_same_k_points": {"sizes_of_spin_moments_μB": {"Ti": 0.36}}, "list_of_orders": [{"order": "the ground state's order (spins opposed in none of the Ti–Ti pairs at 2.87 Å, all at 3.52 Å and all at 3.85 Å)", "energy_meV_per_magnetic_atom": -9.1}, {"order": "spins opposed in none of the Ti–Ti pairs at 2.87 Å, all at 3.52 Å and none at 3.85 Å", "energy_meV_per_magnetic_atom": -6.0}, {"order": "spins opposed in none of the Ti–Ti pairs at 2.87 Å, none at 3.52 Å and all at 3.85 Å", "energy_meV_per_magnetic_atom": -1.5}, {"order": "parallel spins (0.2 μB on Ti)", "energy_meV_per_magnetic_atom": 0}]}, "structure": {"cell": {"a": 2.865, "c": 7.385}, "sites": [["Ti", "2g", 0, 0, 0.2393], ["Ir", "1c", 0.5, 0.5, 0], ["Pt", "1d", 0.5, 0.5, 0.5]], "relaxed_in": "r²SCAN", "starting_structure": "a calculated one from the Alexandria database"}, "ground_state": {"method": "r²SCAN", "program": "dft", "energy_above_hull_meV_per_atom": 26}, "notes_on_the_results": {"notes": ["By their coarse meshes of k-points, the list's energies can be several meV off.", "Spins are parallel out to 2.87 Å, and opposed in all of the Ti–Ti pairs at 3.53 Å and in all at 3.85 Å. The spins form alternating (001) layers, 3.5 to 3.9 Å apart. DFT often gives a metal weak moments that the real one lacks, so this one's may not be real.", "This is the lowest state found from 13 collinear starts. The list's distances and energies, per Ti, are from rougher runs with fewer k-points, on the structure relaxed from parallel spins. With the two compared states relaxed and with the full k-points, this state lies 9.5 meV per Ti below parallel spins. The list leaves out further states, from +1.9 up."]}}